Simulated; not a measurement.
{"formula": "Fe2Pd2Pt", "space_group": "Immm", "property": "electric field gradients and quadrupole couplings", "method": {"name": "r²SCAN", "program": "our DFT code", "known_error": "These runs use our DFT code's usual PAW data, as the ground state did."}, "notes": ["The gradients are for atoms at rest. Vzz is the tensor's principal value of largest size. A coupling is the size of eQVzz/h, for the isotope's tabulated quadrupole moment Q (Stone, IAEA, INDC(NDS)-0833, 2021).", "Spin–orbit coupling is left out, which can move the gradients at and beside Pt. In our tests it moved some heavy elements' by next to nothing, and Bi's in Bi₂Se₃ by over half.", "We haven't compared a gradient at Pt with measurement, so the known error doesn't cover it.", "The gradients are those of the magnetic state, whose order, uneven filling of the orbitals or slight distortion can give a site a gradient or an asymmetry that the structure's symmetry forbids. Where it makes a site's atoms differ, the largest is given. An NQR line leaves out the hyperfine field of that order, which would split it.", "The remaining notes are on the crystal's structure and ground state.", "r²SCAN puts the magnetic metals Cr, Fe and Co too low in energy beside many of their compounds, so one that has been made can seem unstable, most of all where that element is among its competing phases.", "r²SCAN can give a metal moments that are too large, or that the real one lacks, and can choose the wrong order."], "caution": "Some of these results are doubtful; see the notes after them.", "values": {"sites": {"Fe": {"Vzz_1e21_V_per_m2": -1.99, "asymmetry": 0.23}, "Pd": {"Vzz_1e21_V_per_m2": 4.25, "asymmetry": 0.13, "isotope": "105Pd", "quadrupole_coupling_size_MHz": 67.9, "highest_NQR_line_MHz": 20.3}, "Pt": {"Vzz_1e21_V_per_m2": 8.18, "asymmetry": 0.68, "Vzz_axis": "along b"}}}, "structure": {"cell": {"a": 2.747, "b": 3.642, "c": 14.084}, "sites": [["Fe", "4i", 0, 0, 0.3977], ["Pd", "4i", 0, 0, 0.1954], ["Pt", "2a", 0, 0, 0]], "relaxed_in": "r²SCAN", "starting_structure": "a calculated one from the Alexandria database"}, "ground_state": {"method": "r²SCAN", "program": "our DFT code", "energy_above_hull_meV_per_atom": 13, "magnetic_order": "ferromagnetic"}, "notes_on_the_results": {"notes": ["By Löwdin's projections in our DFT code, Pt's d orbitals hold 9.09 electrons, and dxy + dx²−y² − (dxz + dyz)/2 − dz² is −0.06, with z along the axis of Vzz. These counts move charge from anions to cations, so they compare only between sites with like neighbours, and to about 0.03 electron. A positive imbalance makes Vzz more positive, but uneven p orbitals, which aren't counted, often outweigh it.", "The gradient at Pd and Pt is what is left of large parts that cancel. In our repeats of gradients over 0.3 × 10²¹ V/m² that passed our other checks, our DFT code's and VASP's sizes differed by over a quarter at 3 of 36 sites of Pd.", "At Fe and Pd, a coarser mesh of k-points may change the gradient by up to a quarter, or by 0.04 × 10²¹ V/m² where it is small."]}, "run_times": {"this_property": ["Our DFT code, r²SCAN single point with electric field gradients (5 atoms, 5,400 k-points, spin-polarised): 57 s on 16 vCPUs (Intel Xeon).", "Our DFT code, r²SCAN single point with electric field gradients on a coarser k-mesh as a check (5 atoms, 3,125 k-points, spin-polarised): 3.8 min on 4 vCPUs (Intel Xeon).", "Our DFT code, r²SCAN single point (5 atoms, 1,296 k-points, spin-polarised): 73 s on 4 vCPUs (AMD EPYC).", "Together these used 35 vCPU-minutes."]}}